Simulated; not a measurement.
{"formula": "CoS6F2", "space_group": "P-1", "property": "magnetic ordering temperature, exchange couplings and magnons", "method": {"name": "r²SCAN+rVV10 fit to collinear orders' energies, with a classical Monte Carlo", "program": "The DFT code and UppASD 6.0.2", "known_error": "On insulators in our tests, it came within a quarter of the measured ordering temperature for 8 of 17, and was mostly too high."}, "notes": ["The couplings are from the energies of collinear orders, with the relaxed crystal held. 18 runs were made, in cells of up to 36 atoms. The k-meshes have 18 to 36 points.", "The Curie–Weiss temperature is much rougher than an ordering temperature, and can have the wrong sign where couplings compete.", "A coupling's neighbours are the number of such pairs that an atom of its first site has, on average.", "With the same couplings, quantum spins S would have mean-field and Curie–Weiss temperatures (S + 1)/S times as large as these classical ones.", "The remaining notes are on the crystal's structure and ground state.", "Without a U, the gap in r²SCAN+rVV10 of a compound with moments on an open d shell can be several times too narrow.", "r²SCAN+rVV10 can choose the wrong magnetic order, or give one to a crystal that really has none."], "caution": "Some of these results are doubtful; see the notes after them.", "structure": {"cell": {"a": 3.601, "b": 6.89, "c": 6.711, "alpha": 76.96, "beta": 84.27, "gamma": 85}, "sites": [["Co", "1a", 0, 0, 0], ["S", "2i", -0.0569, 0.4287, 0.2415], ["S", "2i", 0.1494, 0.6975, 0.2652], ["S", "2i", 0.1692, 0.2311, 0.4815], ["F", "2i", 0.4511, 0.9333, 0.8449]], "relaxed_in": "r²SCAN+rVV10", "starting_structure": "a calculated one from the Alexandria database"}, "values": {"neel_temperature_K": null, "mean_field_temperature_K": 28, "curie_weiss_temperature_K": -28, "model_keeps_the_order": true, "magnon_bandwidth_meV": 4.9, "fastest_magnon_speed_km_per_s": 2.7, "mean_spins_with_what_they_induce_μB": {"Co": 3.0}, "chief_couplings": [{"pair": "Co–Co", "distance_Å": 3.6, "neighbours": 2, "spins": "opposed", "J_meV": -3.66}]}, "ground_state": {"method": "r²SCAN+rVV10", "program": "dft", "energy_above_hull_meV_per_atom": 199, "magnetic_order": "antiferromagnetic"}, "notes_on_the_results": {"notes": ["They are fitted to E = −Σ J e·e over pairs of unit vectors, so a positive J favours parallel spins. There are 6 couplings, out to 7.5 Å, which take in those of longer bonds. Of the couplings, 5 are too small to tell from none, and taken as none. The fit misses the energies by 0.18 meV per spin, where those energies span 7.6 meV per spin. So large a misfit could hide weak couplings that matter, so the results are rough.", "All of one atom's couplings add up to: Co +7.33 meV. In such a sum each counts as positive where it favours this order. In the model, parallel spins lie 7.3 meV per spin above this order, with the structure held.", "In the model this order is stable against every small turn, so no spiral, canting or other order lies lower.", "In a classical Monte Carlo (UppASD) it orders at 0.91 K, against 28 K in mean field. Its couplings of over a twentieth of the strongest join the spins only into chains. The Monte Carlo's figure then rests on what little holds the order together, and on the shape of the sample that was simulated, so it isn't given as a value. Whether and where the real crystal orders would also depend on quantum fluctuations and on the anisotropy, which is left out.", "The magnons are from linear spin-wave theory without anisotropy. The long waves' speed in the slowest direction couldn't be settled."]}, "run_times": {"this_property": ["r²SCAN+rVV10 single point, 18 runs (spin-polarised): from 10 s (18 atoms, 32 k-points) to 27 s (36 atoms, 18 k-points) on 16 vCPUs (AMD EPYC), summing to 4.3 min.", "UppASD, classical Heisenberg Monte Carlo temperature scan with the model's ground state and spin waves (2 spins and 2 couplings per cell, supercells of some thousands of spins): 29 s on 16 vCPUs (AMD EPYC).", "Together these used 77 vCPU-minutes."]}}